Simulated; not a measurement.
{"formula": "MgB9N", "space_group": "R-3m", "property": "core-level binding energy in X-ray photoemission", "of": {"line": "B 1s"}, "method": {"name": "HSE06 without the valence electrons' spin–orbit coupling, with a core electron taken out of one atom in a supercell of 88 atoms, and the valence electrons relaxed (ΔSCF)", "program": "dft", "known_error": "In our tests without moments, this calculation in HSE06 missed 25 measured lines of B to Ti by 0.45 eV on average, mostly on the low side."}, "notes": ["The hole leaves the supercell charged. The DFT code adds 0.34 eV for its periodic images, with the electrons' permittivity of 6.7 to 7.3 that it gives in r²SCAN.", "Counted from the valence band's top, an energy tells as much of that top as of the atom's charge, and a spectrum that is counted from the Fermi level would lie higher.", "The sites of B are numbered as the structure lists them, and a value without a site is the mean over its atoms.", "The energies are the calculation's own, with no measured line to set their scale. In the supercell, the DFT code's search for a lower state of the electrons was off. Satellites, vibrations and surfaces are left out.", "The remaining notes are on the crystal's structure and ground state.", "The gap in r²SCAN is typically 20 to 30% too narrow, by our tests."], "structure": {"cell": {"a": 5.478, "c": 19.987}, "sites": [["Mg", "6c", 0, 0, 0.1959], ["B", "18h", 0.1059, 0.8941, 0.5362], ["B", "18h", 0.1078, 0.8922, 0.0676], ["B", "18h", 0.1562, 0.8438, 0.6827], ["N", "6c", 0, 0, 0.3004]], "relaxed_in": "r²SCAN", "starting_structure": "a measured one from the Crystallography Open Database"}, "values": {"binding_energy_from_the_valence_band_top_eV": 186.81, "binding_energy_from_the_valence_band_top_by_site_eV": {"B1": 186.58, "B2": 186.47, "B3": 187.38}, "counted_from": "the valence band's top"}, "ground_state": {"method": "r²SCAN", "program": "dft", "energy_above_hull_meV_per_atom": 0, "magnetic_order": "none"}, "notes_on_the_results": {"notes": ["The same calculation in plain r²SCAN gives a mean of 187.53 eV. Part of that difference is the core's own, and alike in all of the element's crystals.", "The energies include +0.12 eV, by which a finer search of the k-points moves their zero in the ground state's own functional."]}, "run_times": {"this_property": ["HSE06 single point (22 atoms, 108 k-points): 13 s on 16 vCPUs (AMD EPYC).", "r²SCAN DFPT permittivity and Born charges with their ground state (22 atoms, 128 k-points, 128-point k-mesh for the density and further k-points of its own for the field's response): 10 s on 16 vCPUs (AMD EPYC).", "pydefect, image-charge correction: 2 s on 4 vCPUs (AMD EPYC).", "HSE06 ΔSCF core-level binding energy from a ground state and a spin-polarised core-hole run, 3 runs (88 atoms, 3×3×3 k-mesh): 19 to 20 min each on 32 vCPUs (AMD EPYC), summing to 59 min.", "r²SCAN single point (22 atoms, 108 k-points): 6 s on 4 vCPUs (AMD EPYC).", "r²SCAN ΔSCF core-level binding energy from a ground state and a spin-polarised core-hole run, 3 runs (88 atoms, 3×3×3 k-mesh): 64 to 95 s each on 16 vCPUs (AMD EPYC), summing to 4.2 min.", "Together these used 33 vCPU-hours."]}}